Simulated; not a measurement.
{"formula": "K3LiPa3Se8", "space_group": "R-3m", "property": "electric field gradients and quadrupole couplings", "method": {"name": "r²SCAN+rVV10", "program": "dft", "known_error": "In our tests on 74 crystals, none a known magnet or with a U, 83 quadrupole couplings lay typically 10% from the measured ones, but small ones can be far off, and in four salts with nearly degenerate d orbitals Fe's Mössbauer splittings were mostly 1.6 to 3 times too large."}, "notes": ["The gradients are for atoms at rest. Vzz is the tensor's principal value of largest size. A coupling is the size of eQVzz/h, for the isotope's tabulated quadrupole moment Q (Stone, IAEA, INDC(NDS)-0833, 2021). A site's number counts its element's sites in the structure's order.", "Spin–orbit coupling is left out, which can move the gradients at and beside Pa. In our tests it moved some heavy elements' by next to nothing, and Bi's in Bi₂Se₃ by over half.", "The gradients are those of the magnetic state, whose order, uneven filling of the orbitals or slight distortion can give a site a gradient or an asymmetry that the structure's symmetry forbids. Where it makes a site's atoms differ, the largest is given. An NQR line leaves out the hyperfine field of that order, which would split it.", "The remaining notes are on the crystal's structure and ground state.", "Few compounds of Pa have been made, so a missing competing phase is likelier than usual.", "A partly filled 5f shell has several states in r²SCAN, and a calculation can end in one that is up to 0.1 eV per atom above the lowest, with another gap and another ranking of the magnetic orders.", "r²SCAN puts the filled 5f levels of protactinium too high and the empty ones too low, so the real gap may be much wider than r²SCAN's.", "The ground state's two gaps alone don't show whether spin–orbit coupling has inverted the bands.", "With spin–orbit coupling a gap in r²SCAN+rVV10 is usually too narrow, unless the bands are inverted, so it needn't be nearer the real one than the gap without.", "r²SCAN+rVV10 can choose the wrong magnetic order, or give one to a crystal that really has none."], "caution": "Some of these results are doubtful; see the notes after them.", "values": {"sites": {"K": {"Vzz_1e21_V_per_m2": -1.23, "asymmetry": 0.77, "isotope": "39K", "quadrupole_coupling_size_MHz": 1.79, "highest_NQR_line_MHz": 0.982}, "Li": {"Vzz_1e21_V_per_m2": 0.026, "asymmetry": 0.0, "Vzz_axis": "along c", "isotope": "7Li", "quadrupole_coupling_size_MHz": 0.025, "highest_NQR_line_MHz": 0.012}, "Pa": {"Vzz_1e21_V_per_m2": null}, "Se1": {"Vzz_1e21_V_per_m2": 0.47, "asymmetry": 0.0}, "Se2": {"Vzz_1e21_V_per_m2": 2.18, "asymmetry": 0.88}}}, "structure": {"cell": {"a": 8.405, "c": 22.699}, "sites": [["K", "9d", 0.5, 0, 0.5], ["Li", "3a", 0, 0, 0], ["Pa", "9e", 0.5, 0, 0], ["Se", "6c", 0, 0, 0.2615], ["Se", "18h", 0.1621, 0.8379, 0.5992]], "relaxed_in": "r²SCAN+rVV10", "starting_structure": "a calculated one from the Alexandria database"}, "ground_state": {"method": "r²SCAN+rVV10", "program": "dft", "energy_above_hull_meV_per_atom": 59, "magnetic_order": "ferromagnetic", "kind_of_order_is_decided_in_this_method": false}, "notes_on_the_results": {"notes": ["In 10²¹ V/m², Vzz comes out as +19.5 (asymmetry 0.36) at Pa. That isn't given as a value, since the f shell may be partly filled, and this calculation can't be relied on for which of its orbitals are filled.", "Where the asymmetry is near 1, Vzz's sign and axis say little.", "The remaining notes are on the crystal's structure and ground state.", "The ground state's moments on protactinium are the spins alone, without the orbital moments that spin–orbit coupling brings. The real moments on protactinium, and their order, may be quite different, or they may vanish.", "The magnetic order is undecided, since the lowest states are too close to rank with confidence."]}, "run_times": {"this_property": ["r²SCAN+rVV10 single point with electric field gradients (15 atoms, 98 k-points, spin-polarised): 6.8 min on 16 vCPUs (Intel Xeon)."]}}